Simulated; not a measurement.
{"formula": "Hf2RuRh", "space_group": "Fm-3m", "property": "optical response and colour of a metal", "method": {"name": "r²SCAN", "program": "dft", "known_error": "In our tests on 21 metals, its reflectance near 633 nm missed the measured one by 4 percentage points in the median, but by 19 to 28 in copper, TiN and AuAl₂, and in an earlier test by 38 in VN."}, "notes": ["The spectrum is that of independent particles, without local fields or spin–orbit coupling. The free electrons' damping isn't calculated, but taken as 0.1 eV. The transitions between bands are smeared by 0.1 eV, and their lifetimes, which would smooth peaks and dips, are left out.", "A reflectance is a flat surface's at normal incidence, and the colour is that of its mirror reflection in daylight. They and ε are means over polarisations. The film is free-standing and has that mean ε, and the sunlight is AM1.5G. The sphere is far smaller than the wavelength, and a value for a range is a mean over photon energy. The dip is the lowest clear local minimum from 390 to 750 nm, and its place is only rough.", "The lowest plasmon is taken as the first energy at which ε₁ rises through zero with an ε₂ under 2, or under 5 if that zero is sharp. The strongest peak of energy loss can lie far higher. Over 8 eV ε₁ often grazes zero, so the plasmon can be many eV wide, and another zero could have counted. Its energy hasn't been tested against measurement."], "structure": {"cell": {"a": 6.481}, "sites": [["Hf", "8c", 0.25, 0.25, 0.25], ["Ru", "4a", 0, 0, 0], ["Rh", "4b", 0.5, 0.5, 0.5]], "relaxed_in": "r²SCAN", "starting_structure": "a calculated one from the Materials Project"}, "values": {"unscreened_plasma_energy_of_free_electrons_eV": 5.44, "lowest_plasmon_eV": 12.36, "interband_onset_eV": null, "reflectance_percent": {"450 nm": 38, "550 nm": 40, "633 nm": 46, "650 nm": 47}, "permittivity_at_633_nm": {"ε1": 0.83, "ε2": 13}, "dip_in_reflectance": {"wavelength_nm": 450, "reflectance_percent": 38}, "interband_ε2": {"0.5 eV": 67, "0.75 eV": 29, "1 eV": 15, "1.25 eV": 15, "1.5 eV": 14, "2 eV": 12, "3 eV": 11, "5 eV": 14}, "colour_CIELAB": {"L*": 70, "a*": 3, "b*": 4, "C*": 5}, "sunlight_absorbed_by_an_opaque_piece_percent": 44, "daylight_through_a_10_nm_film_percent": 36, "absorption_of_a_small_sphere_in_water_um2_per_um3": {"400 to 700 nm": 15, "700 to 1350 nm": 7.9}, "mean_interband_ε2_from_800_to_2500_nm": 25}, "ground_state": {"method": "r²SCAN", "program": "dft", "energy_above_hull_meV_per_atom": 54, "magnetic_order": "none"}, "notes_on_the_results": {"notes": ["The mean ε₁ first rises through zero at 1.83 eV, but with an ε₂ of 14 that is too damped to count as a plasmon. The lowest zero that is sharp, or has little loss, is the plasmon at 12.36 eV.", "Up to 8 eV, the mean ε₂ of the transitions between bands has local peaks of 21 at 4.2 eV and 13 at 6.6 eV. It is already over 1 at 0.3 eV, the lowest energy that is looked at, so no onset is given. A clear window, in which it stays under 1 just above the plasmon, is looked for only where the plasmon lies under 5 eV.", "The absorption of a small sphere of it in water has no strong, clear peak between 0.5 and 5 eV, but rises to 37 μm² per μm³ by 5 eV. The sphere's plasmon needs ε₁ near −3.5 and a small ε₂."]}, "run_times": {"this_property": ["r²SCAN single point with independent-particle optics (4 atoms, 1,024 k-points, 85 bands, k·p interpolation between the k-points): 40 s on 4 vCPUs (Intel Xeon)."]}}